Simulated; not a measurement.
{"formula": "Na2Cu2ZrS4", "space_group": "C2/m", "property": "point defect", "of": {"defect": "Zr vacancy"}, "method": {"name": "r²SCAN supercell at one k-point, searched from several starting structures in PBEsol, corrected for its size, and set against HSE06's band edges", "program": "VASP 6.6.1, with our DFT code for the band edges and the permittivity, and pydefect 0.10.1 for the correction"}, "notes": ["Charges from +2 to −4 were calculated, in a supercell of 54 atoms whose images lie 9.5 Å apart. There, at one mean-value k-point, away from Γ, VASP relaxed 34 defect structures with PBEsol, and then, with r²SCAN, the best at each charge that the defect held. A relaxation stops, often at its first step in the second functional, once it is predicted to gain under 4 meV more in the first or 8 meV in the second, and that gain is counted. One that runs out of steps may have up to 50 meV left. The size correction (after Kumagai and Oba) uses a static permittivity of 12 to 33 by axis, from our DFT code's perturbation theory with r²SCAN. That functional gives this crystal a direct gap of only 0.11 eV, so the permittivity is a rough one, from a coarse k-mesh that avoids the points of high symmetry.", "The remaining notes are on the crystal's structure and ground state.", "r²SCAN puts Cu's and Ag's filled d levels too high, so such a compound's gap is typically 0.6 to 1.1 eV too narrow, and can close."], "caution": "Some of these results are doubtful; see the notes after them.", "values": {"host_band_gap_eV": 0.73, "stable_charges": null, "transition_levels": [{"charges": "-1/-2", "above_valence_band_eV": null, "below_conduction_band_eV": null}, {"charges": "-2/-3", "above_valence_band_eV": null, "below_conduction_band_eV": null}], "formation_energy_with_fermi_level_at_valence_band_top_eV": {"-1": null, "-2": null, "-3": null}, "formation_energy_with_fermi_level_in_mid_gap_eV": null, "growth_for_these_energies": {"favours_the_defect": "most", "chemical_potentials_from_elements_at_0_K_eV": {"Zr": -4.75}, "in_equilibrium_with": ["solid NaCu₅S₃ from our own calculations", "solid Na₂ZrS₃ from the Materials Project", "solid NaCuZrS₃ from the Materials Project", "solid NaCu₂S₂ from Alexandria"]}, "opposite_growth": {"chemical_potentials_from_elements_at_0_K_eV": {"Zr": -4.45}, "in_equilibrium_with": ["elemental Cu", "solid NaCu₅S₃ from our own calculations", "solid NaCuZrS₃ from the Materials Project"], "adds_to_formation_energy_eV": 0.3}, "unpaired_electrons": {"-2": null, "-3": 1}}, "structure": {"cell": {"a": 13.676, "b": 3.728, "c": 7.068, "beta": 112.45}, "sites": [["Na", "4i", 0.138, 0, 0.5591], ["Cu", "4i", 0.32, 0, 0.0116], ["Zr", "2a", 0, 0, 0], ["S", "4i", 0.2045, 0, 0.2008], ["S", "4i", 0.4891, 0, 0.2469]], "relaxed_in": "r²SCAN", "starting_structure": "a calculated one from the Materials Project"}, "ground_state": {"method": "r²SCAN", "program": "our DFT code", "energy_above_hull_meV_per_atom": 1, "magnetic_order": "none"}, "notes_on_the_results": {"notes": ["Aligned by the mean electrostatic potential, HSE06's valence-band top lies 0.56 eV below r²SCAN's, and its conduction-band bottom 0.06 eV above r²SCAN's, whose gap is 0.11 eV with the supercell's settings. Unless it is said below, a deep level stays put while those edges move, so its depth changes by that edge's shift.", "The level (−1/−2) isn't given: a further hole may well be held like the one before it, but this method can't show how deeply. It isn't known whether the defect can turn positive. At a charge of −2 and −3 the hole has a wide orbital made of the band's own states, so that hole's energy is counted from the valence-band top, and moves with it from r²SCAN to HSE06. It isn't clear whether one of its orbitals shifts with a band edge from r²SCAN to HSE06, which leaves its formation energy unsettled.", "At a charge of −3, with one unpaired electron, its 6 nearest S (at first 2.60 Å away) move about 0.2 Å outwards, and its 4 nearest Cu (at first 3.11 Å away) move about 0.05 Å inwards. At a charge of −2, with two unpaired electrons, its 6 nearest S (at first 2.60 Å away) move about 0.2 Å outwards, and its 4 nearest Cu (at first 3.11 Å away) move about 0.05 Å inwards.", "At a charge of 0 it or the atoms near it can rearrange, but the best such structure that was found misses being stable by 0.11 eV where it comes nearest: one S atom nearby moves 1.8 Å towards the site, and then has 2 S at 2.12 Å.", "The following capture's numbers are only for information, and aren't settled, since the energy of one of its two charges isn't. At a charge of −2 the defect can capture an electron from the conduction-band bottom, which frees 0.48 eV. The atoms then move, by 0.7 amu^½ Å in mass-weighted distance, and give 0.18 eV to phonons, so the emission peaks at 0.31 eV. Of that relaxation, 0.15 eV is the correction for the cell's size, mostly for the ions' polarisation beyond it. The motion and its forces are only those within the cell. They relax too little within the cell for the phonons' energy to be told from noise, but by a classical estimate the band is 0.23 eV wide at half its height at 300 K. As it came, that energy is 29 meV, for a Huang–Rhys factor of 6.0, which is only for information. The two states' parabolas cross 0.13 eV up, which is the classical barrier to capture without light. Any error in HSE06's gap passes into these energies.", "At a charge of −2 or above, the vacancy's holes can bond the anions around it in many ways. So further starting structures brought those anions together, or moved one towards the empty site. The most promising new structures, if any, were also relaxed in r²SCAN, and count where it finds them clearly lower. A still lower one isn't ruled out. The spin isn't settled, since with no unpaired electrons the charge of −2 lies only about 0.07 eV higher than with two. Not every starting structure settled in the search for a distortion that traps a hole at a charge of −4, so a lower state at a charge of −3 may have been missed.", "These further numbers aren't settled. A state at a charge of −4 isn't counted, since a carrier is too loosely held for this method to be trusted on its energy. If it is counted, then by r²SCAN's own states, at +2, +1, 0, −1, −2, −3 and −4, (−1/−2) lies 0.09 eV inside the valence band, the metastable (0/−1) lies 0.09 eV above the valence-band top and (−3/−4) lies 0.06 eV below the conduction-band bottom. A carrier in a wide orbital is counted from its band edge there, and moves with it from r²SCAN to HSE06. The energy of so spread an electron depends on the cell. At its one k-point, the perfect crystal's lowest empty level lies 0.18 eV above the conduction-band bottom. The energy of so spread a hole depends on the cell. At its one k-point, the perfect crystal's highest filled level lies 0.11 eV below the valence-band top.", "Whether a charge more positive than −1 is stable isn't known, since that turns on an energy that this method can't give.", "These numbers aren't settled, and are only for information. The charges that came out stable are 0, −1, −2 and −3. With the Fermi level at the valence-band top, the formation energy came out at 3.82 eV at a charge of +2, 3.45 eV at +1, 3.22 eV or less at 0, 3.24 eV or less at −1, 3.32 eV at −2 and 3.57 eV at −3. A bound isn't a run's energy, but that of the next charge with a weakly bound carrier added. Counted from the valence-band top, the runs put the level (−2/−3) at 0.25 eV. In mid-gap the formation energy came out at 2.48 eV.", "The size correction reaches 1.8 eV, so the energy at a charge of −3 is less sure. Each charge's spin was chosen at a k-point that splits degenerate levels, and in PBEsol unless another came close there, so a higher one may be the true one. Only the nearest neighbours are listed, so longer bonds may be left out."], "on_the_method": {"known_error": "This sort of defect wasn't checked systematically, but donors' levels deeper than 0.1 eV were 0.4 eV from measured ones on average, and anion vacancies' 0.6 eV; formation energies were 0.5 eV off for Schottky and Frenkel pairs, nearly all in halides, and a like calculation of neutral oxygen vacancies was 0.8 eV off."}}, "run_times": {"this_property": ["Our DFT code, r²SCAN single point (9 atoms, 60 k-points): 8 s on 4 vCPUs (Intel Xeon).", "Our DFT code, HSE06 single point with band energies, 2 runs (9 atoms, 108 k-points): 36 s (bands at 1 k-point) and 93 s (bands at 5 k-points) on 16 vCPUs.", "Our DFT code, HSE06 single point (9 atoms, 108 k-points): 43 s on 16 vCPUs (Intel Xeon).", "Our DFT code, r²SCAN single point with band energies (9 atoms, 108 k-points, bands at 4 k-points): 11 s on 4 vCPUs (Intel Xeon).", "Our DFT code, r²SCAN DFPT permittivity and Born charges with their ground state (9 atoms, 60 k-points): 48 s on 16 vCPUs (AMD EPYC).", "Our DFT code, r²SCAN DFPT Γ-point phonons with their ground state (9 atoms, 60 k-points): 7.0 min on 16 vCPUs (Intel Xeon).", "pydefect, finite-size charge corrections, 35 runs: 2 to 4 s each on 4 vCPUs, summing to 86 s.", "Its runs, timed or not, include those on the perfect crystal, and any on an element, but not those behind its hull of competing phases."]}}